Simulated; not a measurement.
{"material": "amorphous SiO₂/largely crystalline HfO₂ with an oxide layer of 75% B and 25% Ba", "family": "dipole layers between amorphous silica and largely crystalline hafnia", "design": {"dopant": "B", "codopant": "Ba", "share": 25}, "added_cations_1e14_per_cm2": {"B": 5.44, "Ba": 1.81}, "method": "Learned potentials made this structure. NEP89 quenched the two films, and PET-MAD relaxed them, and then, with every mass set to 25 u, melted the middle of the stack at 5000 K, held it at 3200 K for 4.5 ps, cooled it to 1400 K in 9 ps and then to 100 K, and relaxed it. r²SCAN at 500 eV (PAW, Γ point, dipole correction) then relaxed it for up to 12 steps, towards 0.12 eV/Å. Atoms tagged 0 stayed where the potentials put them, and those tagged 2 moved as one body. The undoped stacks' and crystalline oxides' values were calculated beforehand in the DFT code, with the same PAW files. A threshold shift is the vacuum step of a blank, which is the same stack with a layer of HfO₂, less this stack's.", "check_against_measurements": "This method missed its check: for six elements, differences between mean shifts were 0.32 V off, where 0.25 was allowed and predicting no change gives 0.44. That supports a large change's direction, and not its size. The other quantities are unchecked. No measured shift was compared for B. No measured shift was compared for Ba.", "limits": "There is no silicon channel, gate metal or fixed charge, and the layer was put at the interface by hand. The potentials have no explicit long-range electrostatics. PET-MAD's energies favour large dipoles more than r²SCAN's do, so it probably exaggerates differences between layers. The slab's free faces can set its gap. The melt's height is fixed by an assumed volume for each oxide, which the added thickness mostly repeats.", "note": "This is one small glass. Its step scatters from glass to glass by 0.6 to 1.2 V, depending on the layer, so only the mean of many is a prediction. A state's shares are as the DFT code divides it among the atoms, and another division would give other shares.", "zero_of_the_shifts": "The blank only adds HfO₂ to HfO₂, which should shift nothing, yet its vacuum step lies 0.26 ± 0.05 V from that of the stack with no layer, for an unknown cause. So the zero of these shifts is unsure by about that much, and those from the blank were mostly more negative than the measured ones.", "threshold_shift_of_all_cells_V": {"mean": -0.662, "standard_error": 0.083, "cells": 128, "mean_from_the_stack_with_no_layer": -0.397}, "r2SCAN": {"vacuum_step_hafnia_less_silica_eV": -0.368, "slab_gap_eV": 4.613, "highest_filled_state_shares": {"O": 0.95, "Si": 0.0, "Hf": 0.03, "B": 0.02, "Ba": 0.0}, "lowest_empty_state_shares": {"O": 0.43, "Si": 0.01, "Hf": 0.55, "B": 0.01, "Ba": 0.01}, "threshold_shift_V": -0.086, "largest_force_left_eV_per_angstrom": 0.039, "dopants": {"B": {"effective_coordination_number": 2.95, "oxygen_bond_angstrom": 1.372, "share_of_its_oxygens_on_Si": 0.15, "share_of_its_oxygens_on_Hf": 0.54}, "Ba": {"effective_coordination_number": 7.09, "oxygen_bond_angstrom": 2.77, "share_of_its_oxygens_on_Si": 0.11, "share_of_its_oxygens_on_Hf": 0.83}}, "Si_O_Si_bridges": 46, "oxygens_on_one_Si": 4, "O_O_bonds": 0}, "structure_from_the_learned_potentials": {"cell_angstrom": [10.5, 10.5, 29.0], "elements": "O O Si Si Si O O O Si O O Si O O Si O Si O Si Si O O O O O Si O Si O O O O Si O Si Si O O Si O O O O Si O O O O O O Si O O Si O O O O O O Si O Si O Si Si O O O Si Si O O O O O O O Hf O O Hf O Hf O Hf Hf O Hf O Hf Hf O O Hf O O O Hf O O O O O O Hf O O Hf O O Hf O O Hf O Hf O Hf O Hf Hf Hf O Hf O Hf O O O Hf O O O O O O O O O Hf O O Hf B B O O O B O Ba O O B B O O O B Ba O O", "tags": "1110001110011001101110100001111000000010001001111010111100111110101110002211112111212211122112112221222112211121111121111221221112121211221111121111111111111111111", "positions_angstrom": [[5.51, 9.664, 11.039], [9.558, 0.748, 10.617], [0.77, 6.407, 10.952], [5.177, 0.056, 6.857], [10.236, 8.836, 7.243], [8.065, 0.122, 8.557], [2.951, 3.22, 12.464], [1.774, 10.247, 10.363], [6.593, 2.714, 11.126], [1.141, 4.42, 7.637], [4.697, 5.555, 5.677], [1.569, 3.348, 11.595], [8.168, 2.888, 11.511], [2.021, 5.082, 5.272], [1.091, 3.98, 6.071], [1.44, 7.77, 11.521], [4.899, 9.239, 12.494], [6.965, 6.523, 6.82], [9.049, 9.998, 9.698], [4.876, 4.894, 9.486], [1.124, 6.367, 9.374], [5.476, 10.496, 8.42], [8.002, 6.782, 9.198], [4.266, 1.364, 6.458], [8.49, 2.088, 6.828], [3.159, 6.142, 5.803], [2.283, 10.496, 5.487], [5.344, 0.369, 9.962], [1.276, 4.961, 11.526], [1.737, 2.488, 10.213], [4.96, 6.275, 10.369], [9.384, 10.019, 6.447], [2.674, 8.983, 6.001], [4.204, 9.258, 6.578], [2.622, 1.268, 6.471], [8.585, 3.684, 6.484], [8.774, 4.814, 7.664], [2.877, 6.382, 7.39], [2.372, 1.094, 9.653], [6.706, 0.15, 6.251], [2.934, 7.616, 5.119], [1.292, 8.655, 6.832], [0.983, 10.032, 12.871], [8.154, 0.487, 6.978], [1.854, 2.555, 5.892], [8.404, 8.851, 10.692], [3.261, 4.674, 9.299], [5.311, 10.062, 13.815], [5.85, 3.908, 10.334], [9.471, 7.399, 7.051], [4.469, 3.477, 13.029], [7.084, 4.106, 5.893], [7.187, 6.531, 11.692], [9.366, 1.801, 11.857], [6.555, 1.376, 10.262], [5.191, 7.641, 12.764], [10.009, 3.853, 5.638], [5.543, 4.683, 8.04], [3.325, 9.346, 12.297], [9.69, 6.543, 11.214], [8.304, 7.209, 10.716], [4.937, 5.039, 12.713], [1.86, 9.327, 11.705], [2.164, 1.002, 8.03], [5.573, 6.318, 11.889], [2.068, 5.464, 8.453], [0.228, 2.643, 12.229], [3.928, 1.145, 10.105], [5.623, 2.513, 12.398], [8.352, 6.4, 7.683], [6.032, 5.204, 6.567], [10.206, 9.215, 8.824], [9.33, 3.343, 22.237], [1.824, 10.204, 21.618], [9.591, 1.625, 20.255], [6.936, 5.39, 14.564], [6.832, 0.898, 18.854], [2.864, 8.073, 20.117], [3.266, 8.604, 22.066], [3.736, 1.552, 17.053], [7.708, 4.377, 20.255], [8.827, 8.382, 18.659], [9.908, 8.687, 23.881], [5.909, 3.79, 21.06], [1.854, 1.609, 23.543], [3.035, 1.567, 21.88], [4.356, 0.638, 15.325], [5.016, 5.767, 20.896], [6.224, 3.763, 15.784], [4.084, 3.386, 22.033], [8.641, 1.424, 22.032], [0.525, 10.491, 19.848], [0.078, 8.506, 19.848], [6.765, 4.76, 22.777], [5.924, 10.491, 20.881], [9.151, 2.087, 16.346], [9.72, 7.037, 21.996], [7.167, 7.75, 23.808], [5.892, 6.624, 22.856], [1.935, 10.075, 18.428], [9.835, 10.179, 21.741], [1.459, 3.559, 21.743], [1.935, 8.655, 23.697], [6.742, 2.009, 21.44], [8.916, 0.963, 13.156], [0.581, 6.93, 23.456], [1.678, 6.819, 21.758], [1.705, 1.777, 20.008], [5.991, 7.492, 19.837], [2.496, 5.16, 19.929], [1.847, 5.034, 23.766], [5.141, 1.819, 18.392], [7.573, 9.061, 17.253], [8.39, 10.359, 15.18], [7.987, 0.516, 17.103], [9.324, 5.777, 14.665], [8.674, 5.247, 21.998], [7.602, 4.26, 17.153], [0.262, 3.219, 20.124], [4.587, 2.975, 14.569], [1.06, 6.746, 19.714], [2.978, 5.18, 22.057], [0.466, 3.392, 23.437], [4.724, 7.018, 18.271], [8.337, 8.547, 22.403], [9.85, 1.427, 23.725], [3.426, 8.817, 18.23], [10.161, 5.214, 20.418], [9.602, 10.36, 18.25], [7.334, 10.34, 22.401], [3.881, 5.212, 18.325], [9.871, 5.218, 23.778], [10.246, 3.704, 18.32], [5.351, 8.395, 21.619], [7.366, 6.838, 21.423], [5.087, 9.358, 19.276], [3.896, 6.77, 23.118], [4.262, 0.028, 22.304], [5.106, 3.713, 19.079], [7.602, 8.979, 20.201], [8.689, 5.04, 18.581], [4.454, 1.331, 20.189], [2.282, 4.689, 17.141], [0.642, 10.277, 23.331], [10.43, 5.268, 15.327], [8.206, 4.985, 14.544], [6.213, 1.694, 16.37], [7.46, 6.761, 18.662], [0.143, 0.52, 14.774], [9.289, 3.143, 15.576], [4.25, 9.456, 16.416], [6.133, 7.658, 15.718], [10.469, 3.906, 15.555], [8.301, 3.574, 14.677], [1.724, 5.89, 16.877], [9.278, 0.412, 14.362], [0.866, 6.119, 15.818], [4.93, 4.893, 16.614], [9.958, 6.65, 18.255], [1.262, 0.203, 14.039], [1.264, 1.905, 16.909], [2.484, 0.568, 14.546], [2.132, 6.936, 17.752]]}, "structure_after_r2SCAN": {"cell_angstrom": [10.5, 10.5, 29.0], "elements": "O O Si Si Si O O O Si O O Si O O Si O Si O Si Si O O O O O Si O Si O O O O Si O Si Si O O Si O O O O Si O O O O O O Si O O Si O O O O O O Si O Si O Si Si O O O Si Si O O O O O O O Hf O O Hf O Hf O Hf Hf O Hf O Hf Hf O O Hf O O O Hf O O O O O O Hf O O Hf O O Hf O O Hf O Hf O Hf O Hf Hf Hf O Hf O Hf O O O Hf O O O O O O O O O Hf O O Hf B B O O O B O Ba O O B B O O O B Ba O O", "tags": "1110001110011001101110100001111000000010001001111010111100111110101110002211112111212211122112112221222112211121111121111221221112121211221111121111111111111111111", "positions_angstrom": [[5.496, 9.883, 11.086], [9.527, 0.782, 10.597], [0.731, 6.476, 10.912], [5.177, 0.056, 6.857], [10.236, 8.836, 7.243], [8.065, 0.122, 8.557], [2.905, 3.275, 12.3], [1.697, 10.343, 10.369], [6.578, 2.861, 11.078], [1.141, 4.42, 7.637], [4.697, 5.555, 5.677], [1.496, 3.414, 11.508], [8.161, 2.983, 11.416], [2.021, 5.082, 5.272], [1.091, 3.98, 6.071], [1.382, 7.849, 11.483], [4.821, 9.414, 12.496], [6.965, 6.523, 6.82], [9.05, 10.013, 9.694], [4.883, 5.022, 9.471], [1.111, 6.398, 9.338], [5.476, 10.496, 8.42], [7.98, 6.793, 9.187], [4.266, 1.364, 6.458], [8.49, 2.088, 6.828], [3.159, 6.142, 5.803], [2.283, 10.496, 5.487], [5.307, 0.502, 9.928], [1.212, 5.025, 11.484], [1.642, 2.569, 10.113], [4.951, 6.457, 10.27], [9.384, 10.019, 6.447], [2.674, 8.983, 6.001], [4.204, 9.258, 6.578], [2.622, 1.268, 6.471], [8.585, 3.684, 6.484], [8.774, 4.814, 7.664], [2.877, 6.382, 7.39], [2.317, 1.163, 9.642], [6.706, 0.15, 6.251], [2.934, 7.616, 5.119], [1.292, 8.655, 6.832], [0.862, 10.086, 12.866], [8.154, 0.487, 6.978], [1.854, 2.555, 5.892], [8.377, 8.884, 10.674], [3.27, 4.732, 9.325], [5.147, 10.227, 13.846], [5.906, 4.132, 10.357], [9.471, 7.399, 7.051], [4.378, 3.634, 12.891], [7.084, 4.106, 5.893], [7.133, 6.618, 11.679], [9.312, 1.871, 11.8], [6.473, 1.583, 10.129], [5.138, 7.811, 12.696], [10.009, 3.853, 5.638], [5.543, 4.683, 8.04], [3.249, 9.462, 12.259], [9.654, 6.586, 11.185], [8.267, 7.25, 10.701], [4.778, 5.204, 12.568], [1.772, 9.415, 11.705], [2.164, 1.002, 8.03], [5.505, 6.483, 11.825], [2.068, 5.464, 8.453], [0.189, 2.684, 12.173], [3.875, 1.244, 10.061], [5.586, 2.676, 12.343], [8.352, 6.4, 7.683], [6.032, 5.204, 6.567], [10.206, 9.215, 8.824], [8.94, 3.745, 22.148], [1.434, 10.606, 21.529], [9.223, 2.031, 20.177], [6.563, 5.757, 14.498], [6.481, 1.288, 18.787], [2.479, 8.471, 20.031], [2.877, 9.006, 21.978], [3.438, 1.915, 16.931], [7.326, 4.779, 20.162], [8.446, 8.785, 18.578], [9.519, 9.09, 23.793], [5.525, 4.188, 20.986], [1.465, 2.011, 23.454], [2.646, 1.969, 21.791], [4.124, 0.934, 15.268], [4.632, 6.169, 20.811], [5.894, 4.121, 15.71], [3.694, 3.788, 21.944], [8.252, 1.827, 21.943], [0.144, 10.894, 19.764], [-0.304, 8.905, 19.77], [6.376, 5.162, 22.688], [5.54, 10.882, 20.802], [8.864, 2.437, 16.132], [9.331, 7.44, 21.907], [6.778, 8.152, 23.719], [5.502, 7.026, 22.768], [1.565, 10.482, 18.339], [9.445, 10.581, 21.653], [1.07, 3.962, 21.654], [1.546, 9.057, 23.608], [6.354, 2.412, 21.355], [8.782, 1.093, 13.098], [0.191, 7.332, 23.368], [1.288, 7.221, 21.669], [1.328, 2.186, 19.904], [5.606, 7.884, 19.756], [2.106, 5.554, 19.82], [1.457, 5.437, 23.677], [4.795, 2.186, 18.327], [7.173, 9.482, 17.197], [8.212, 10.618, 15.172], [7.667, 0.907, 17.006], [8.936, 6.186, 14.609], [8.285, 5.649, 21.909], [7.265, 4.627, 17.058], [-0.112, 3.623, 20.024], [4.394, 3.216, 14.448], [0.67, 7.143, 19.621], [2.588, 5.582, 21.969], [0.077, 3.794, 23.348], [4.335, 7.386, 18.191], [7.947, 8.949, 22.314], [9.461, 1.829, 23.636], [3.031, 9.198, 18.155], [9.768, 5.622, 20.318], [9.235, 10.768, 18.186], [6.944, 10.742, 22.312], [3.513, 5.58, 18.236], [9.481, 5.62, 23.689], [9.864, 4.09, 18.217], [4.962, 8.797, 21.531], [6.974, 7.242, 21.334], [4.697, 9.752, 19.187], [3.507, 7.173, 23.029], [3.873, 0.43, 22.216], [4.725, 4.092, 19.002], [7.214, 9.37, 20.118], [8.318, 5.44, 18.497], [4.067, 1.731, 20.099], [1.916, 5.098, 17.03], [0.253, 10.679, 23.242], [10.07, 5.675, 15.217], [7.842, 5.37, 14.456], [5.922, 2.028, 16.291], [7.078, 7.16, 18.564], [-0.014, 0.686, 14.722], [8.977, 3.517, 15.393], [3.915, 9.795, 16.366], [5.765, 7.964, 15.747], [10.139, 4.306, 15.398], [7.962, 3.961, 14.532], [1.356, 6.301, 16.768], [9.122, 0.601, 14.338], [0.509, 6.53, 15.697], [4.564, 5.226, 16.522], [9.582, 7.05, 18.157], [1.1, 0.366, 13.979], [0.96, 2.314, 16.785], [2.308, 0.83, 14.411], [1.74, 7.345, 17.647]]}, "run_times": ["melt and quench of 2 cells with the learned potential PET-MAD, 64 runs (163 atoms): 2,264 to 5,945 s each on 4 vCPUs (AMD EPYC, Intel Xeon).", "r²SCAN relaxation, 128 runs (163 atoms): 100 to 1,123 s each on 16 vCPUs (AMD EPYC, Intel Xeon).", "HSE06 single point, 4 runs (163 atoms): 363 to 443 s each on 16 vCPUs (AMD EPYC)."]}